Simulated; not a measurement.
{"formula": "Ag2CdSiTe2Se2", "space_group": "C2", "property": "point defect", "of": {"defect": "F on Se's site"}, "method": {"name": "DD-RSH-CAM supercell at one k-point, with the atoms held where r²SCAN+rVV10 left them after a search in PBEsol, and corrected for its size", "program": "VASP 6.6.1, with our DFT code for the band gap and the permittivities, and pydefect 0.10.1 for the correction", "known_error": "Seventeen donors' levels were 0.19 eV from measured ones on average, but the six deeper than 0.1 eV were 0.4 off and the worst 1.7."}, "notes": ["Charges from +1 to −1 were calculated, in a supercell of 48 atoms whose images lie 11.4 Å apart. There, at one mean-value k-point, away from Γ, VASP relaxed twelve defect structures with PBEsol, and then, with r²SCAN+rVV10, the best at each charge that the defect held. A relaxation stops, often at its first step in the second functional, once it is predicted to gain under 4 meV more in the first or 8 meV in the second, and that gain is counted. One that runs out of steps may have up to 50 meV left. The size correction (after Kumagai and Oba) uses a static permittivity of 10.2 to 11.5 by axis.", "Only the nearest neighbours are listed, so longer bonds may be left out.", "A shallow level's depth isn't the hybrid's own, since the model takes its mass and permittivity from the study in r²SCAN.", "The remaining notes are on the crystal's structure and ground state.", "r²SCAN+rVV10 puts Cu's and Ag's filled d levels too high, so such a compound's gap is typically 0.6 to 1.1 eV too narrow, and can close.", "With spin–orbit coupling a gap in r²SCAN+rVV10 is usually too narrow, so it needn't be nearer the real one than the gap without."], "caution": "Some of these results are doubtful; see the notes after them.", "values": {"host_band_gap_eV": 1.6, "stable_charges": [1, 0], "transition_levels": [{"charges": "+1/0", "above_valence_band_eV": 1.58, "below_conduction_band_eV": 0.01, "kind": "shallow donor"}]}, "structure": {"cell": {"a": 13.541, "b": 6.044, "c": 6.004, "beta": 114.75}, "sites": [["Ag", "4c", 0.2487, 0, 0.2842], ["Cd", "2a", 0, 0.533, 0], ["Si", "2b", 0, 0.051, 0.5], ["Te", "4c", 0.1277, 0.8039, 0.8387], ["Se", "4c", 0.1102, 0.253, 0.3738]], "relaxed_in": "r²SCAN+rVV10", "starting_structure": "a calculated one from the Open Quantum Materials Database"}, "ground_state": {"method": "r²SCAN+rVV10", "program": "our DFT code", "energy_above_hull_meV_per_atom": 60, "magnetic_order": "none"}, "notes_on_the_results": {"notes": ["VASP then ran DD-RSH-CAM on three of the defect's structures and on the perfect cell, with the atoms held. Those are the states that were stable in r²SCAN or might become so, and the hybrid hasn't tested any other charge. The valence-band top is the perfect cell's highest level, moved by r²SCAN's step from its k-point to the true top, and the gap of 1.6 eV is DD-RSH-CAM's by our DFT code. These values leave out spin–orbit coupling, which narrows the ground state's gap by 0.11 eV. DD-RSH-CAM's share of exact exchange falls from 100% at short range to 12% at long range, which is the inverse of the crystal's electronic permittivity, and is half way between at 0.4 Å.", "As the Fermi level rises through the gap, the defect's charge goes from +1 to 0. (+1/0) is shallow: no deeper state of its electron was found, and a hydrogen-like model with a calculated band mass of 0.13 free-electron masses binds it by roughly 0.015 eV. No negative state was found to be stable in the gap (though the crossing (+1/−1) lies only 0.02 eV inside the conduction band).", "Counting from the valence-band top, the study from r²SCAN+rVV10's energies, in HSE06's gap of 1.3 eV, has (+1/−1) at 1.23 eV. That puts (+1/−1) 0.10 eV below HSE06's conduction-band bottom.", "At a charge of +1, it has 1 Si at 1.61 Å, where Se had 1 Si at 2.29 Å, 2 Ag at 2.61 to 2.64 Å and 1 Cd at 2.71 Å (of which 2 Ag are now 3.80 Å away and 1 Cd is now 3.72 Å away), and lies 0.9 Å off the site, and 2 Ag atoms have moved 0.6 to 0.8 Å away from the defect's site.", "At a charge of +1, DD-RSH-CAM leaves a force of 0.7 eV/Å, net of any in the perfect cell, on an atom, so that state might gain up to some tenths of an eV by relaxing."]}, "run_times": {"this_property": ["Our DFT code, r²SCAN DFPT permittivity and Born charges with their ground state (8 atoms, 96 k-points, 320-point k-mesh for the density and further k-points of its own for the field's response): 3.1 min on 4 vCPUs (AMD EPYC 9R05).", "Our DFT code, RPA@r²SCAN dielectric matrix at one q-point with its ground state (8 atoms, 4 k-points, 931 empty bands, 150 eV screening cutoff): 25 s on 16 vCPUs (AMD EPYC).", "Our DFT code, DD-RSH-CAM single point (8 atoms, 75 k-points): 2.2 min on 16 vCPUs (Intel Xeon).", "Our DFT code, DD-RSH-CAM's screened stand-in single point with band energies (8 atoms, 75 k-points, bands at 2 k-points): 3.2 min on 16 vCPUs (AMD EPYC).", "Our DFT code, r²SCAN single point, 2 runs (8 atoms): 10 s (48 k-points) and 22 s (200 k-points) on 4 vCPUs.", "Our DFT code, r²SCAN single point with band energies, 3 runs (8 atoms, 96 k-points): from 16 s (bands at 17 k-points) to 44 s (bands at 180 k-points) on 4 vCPUs, summing to 96 s.", "Our DFT code, HSE06 single point with band energies (8 atoms, 75 k-points, bands at 2 k-points): 2.4 min on 16 vCPUs (AMD EPYC).", "Our DFT code, HSE06 single point (8 atoms, 75 k-points): 1.8 min on 16 vCPUs (AMD EPYC).", "Our DFT code, r²SCAN single point with band energies (8 atoms, 100 k-points, bands at 4 k-points): 16 s on 4 vCPUs (AMD EPYC).", "Our DFT code, r²SCAN DFPT Γ-point phonons, permittivity and Born charges with their ground state (8 atoms, 96 k-points, 648-point k-mesh for the density and further k-points of its own for the field's response): 3.2 min on 16 vCPUs (AMD EPYC).", "pydefect, finite-size charge corrections, 13 runs: 2 to 3 s each on 4 vCPUs, summing to 27 s.", "Its runs, timed or not, include those on the perfect crystal, and the semilocal search for the defect's structures."]}}